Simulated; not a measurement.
{"property": "migration barrier of a dopant or an impurity", "host": "Au", "host_structure": "fcc", "guest": "Ta", "defect": "Ta on a site of Au, paired with a vacancy of Au", "definition": "The highest point of the lowest path that was found on which the guest can travel without end in at least one direction, counted from the defect's lowest form (a form is a relaxed local minimum). As for diffusion in equilibrium, the path needn't pass through that form, though a guest that starts there has to get out of it first. Only paths on which the vacancy stays within 4.2 Å of the guest's site count, so the path has any way that the vacancy needs round the guest as well as their exchange. It leaves out the energy to form the vacancy.", "method": "Plane-wave PAW DFT in our DFT code, on the host's r²SCAN lattice, with the supercell fixed and all atoms free. Forms were relaxed from many starts and joined by climbing-image elastic bands, in r²SCAN at 420 eV, in 108 sites with 2×2×2 k-points. In all it took 8 relaxations and 7 bands in r²SCAN. r²SCAN's barrier is from single points on the deciding structures, at 520 eV with 4×4×4 k-points. The moments were free, from one start in which none was reversed. There is no zero-point, thermal, spin–orbit or added dispersion term.", "known_errors": "r²SCAN missed 10 measured activation energies of solutes in Cu and Al by 0.23 eV on average (at worst 0.56 too low). No other host was checked. The search can miss a lower form or path. A second one, with other random starts and twice the effort, moved 3 of 97 barriers by over 0.1 eV. VASP, on the same structures, came within 0.02 eV of 18 r²SCAN barriers of closed-shell defects in hosts with a gap, on average, and 0.11 at worst.", "migration_barrier_eV": {"r2SCAN": 1.71}, "r2SCAN_barrier_is_for_travel": "in all three dimensions", "highest_hop_in_which_the_guest_moves": {"top_over_the_lowest_form_eV": {"r2SCAN": 1.71}, "top_over_its_own_lower_end_in_r2SCAN_as_relaxed_eV": 1.58}, "diffusion_by_thermal_vacancies": {"about": "The activation energy is the formation energy, less the binding (positive if they attract), plus the migration barrier, all in r²SCAN.", "r2SCAN_vacancy_formation_eV": 0.46, "r2SCAN_binding_of_the_lowest_pair_eV": 0.13, "r2SCAN_activation_energy_eV": 2.04}, "directions": {"about": "These are r²SCAN's as relaxed, and those by extent count from form A. Directions and planes are in the conventional cell, and stand for their equivalents, which together may span more dimensions than one path does. All but the lowest had a lighter search, and so are upper bounds.", "r2SCAN_barriers_by_extent_of_travel_eV": {"in all three dimensions": 1.83}}, "path": {"about": "Structures and energies here are r²SCAN's as relaxed, before the final single points, and energies count from form A. A letter stands for all of a form's copies by symmetry, and a hop may be taken either way. Up to five of the lowest forms are listed, with those on the path. Other atoms than those named may lie well off their sites.", "forms": {"A": {"r2SCAN_energy_eV": 0.0, "is": "Ta on a site of Au, with a site of Au empty 4.1 Å from its own. Nearest to the guest are 12 Au at 2.85 to 2.88 Å."}, "B": {"r2SCAN_energy_eV": 0.25, "is": "Ta on a site of Au, with a site of Au empty 2.9 Å from its own. Nearest to the guest are 11 Au at 2.79 to 2.87 Å."}}, "hops": [{"hop": 1, "between": ["B", "A"], "largest_moves": "Au by 2.9 Å", "r2SCAN_energies_along_it_eV": [0.25, 0.34, 0.55, 0.64, 0.57, 0.36, 0.13, 0.0]}, {"hop": 2, "between": ["B", "B"], "largest_moves": "Ta by 2.9 Å", "r2SCAN_energies_along_it_eV": [0.25, 0.38, 0.9, 1.57, 1.83, 1.57, 0.9, 0.38, 0.25], "is_the_highest": true, "its_moments_or_occupations_change_on_the_way": true}], "a_sequence_of_hops_that_repeats": [1, 2, 1], "at_the_highest_saddle": "Nearest to the guest are 4 Au at 2.68 Å and 4 Au at 2.91 to 2.92 Å."}, "r2SCAN_as_relaxed_by_sites_in_the_supercell_eV": {"108": 1.83}, "structures": {"about": "The cells are the host's r²SCAN ones. The atoms are those within 4.5 Å of the guest, in Å from it, as r²SCAN relaxed them. The saddle needn't lie beside the lowest form.", "space_group": "Fm-3m (225)", "conventional_cell_ang": [[4.125, 0.0, 0.0], [0.0, 4.125, 0.0], [0.0, 0.0, 4.125]], "supercell_ang": [[0.0, 0.0, 12.374], [12.374, 0.0, 0.0], [0.0, 12.374, 0.0]], "lowest_form": ["Ta 0.00 0.00 0.00", "Au -2.03 -2.00 0.00", "Au -2.03 2.00 0.00", "Au -2.03 0.00 2.00", "Au -2.03 0.00 -2.00", "Au 0.02 2.02 -2.02", "Au 0.02 -2.02 -2.02", "Au 0.02 -2.02 2.02", "Au 0.02 2.02 2.02", "Au 2.05 0.00 2.02", "Au 2.05 -2.02 0.00", "Au 2.05 0.00 -2.02", "Au 2.05 2.02 0.00", "Au 0.03 -4.19 0.00", "Au 0.03 0.00 -4.19", "Au 0.03 4.19 0.00", "Au 0.03 0.00 4.19", "Au 4.23 0.00 0.00"], "highest_saddle": ["Ta 0.00 0.00 0.00", "Au 1.02 -1.02 2.26", "Au 1.02 -1.02 -2.26", "Au -1.02 1.02 2.26", "Au -1.02 1.02 -2.26", "Au -0.80 2.80 0.00", "Au -2.80 0.80 0.00", "Au 0.80 -2.80 0.00", "Au 2.80 -0.80 0.00", "Au -1.06 -3.05 2.08", "Au 1.05 3.05 -2.08", "Au 3.05 1.06 2.08", "Au -1.06 -3.05 -2.08", "Au -3.05 -1.05 2.08", "Au 1.05 3.05 2.08", "Au -3.05 -1.05 -2.08", "Au 3.05 1.06 -2.08", "Au 3.05 3.05 0.00", "Au -3.05 -3.05 0.00"]}, "warnings_in_any_run_including_those_set_aside": {"cutoff_below_recommended": "The cutoff of 420 eV is below the recommended 500 eV.", "lost_moment": "An atom or the cell lost its initial magnetic moment.", "neb_electronic_states": "The barrier may be based on energies from two different electronic states."}, "run_times": ["a stretch of the search, which is many r²SCAN relaxations and elastic bands, in our DFT code, 3 runs (107 atoms): 2,143 to 7,438 s each on 32 vCPUs (Intel Xeon).", "r²SCAN single point, at the higher cutoff and on the finer mesh, in our DFT code, 6 runs (107 atoms): 622 to 1,484 s each on 32 vCPUs (AMD EPYC, Intel Xeon).", "r²SCAN relaxation and single point of a cell without the pair, in our DFT code, 2 runs (107 to 108 atoms): 552 to 667 s each on 16 vCPUs (AMD EPYC).", "r²SCAN relaxation and single point of a cell without the pair, in our DFT code, 2 runs (108 atoms): 1,064 to 1,211 s each on 32 vCPUs (AMD EPYC)."]}